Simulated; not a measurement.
{"formula": "ZnTi4N2S", "space_group": "P-6m2", "property": "plasma frequency and Fermi velocity", "method": {"name": "r²SCAN", "program": "The DFT code and BoltzTraP2 26.3.1", "known_error": "In our tests on 28 metals, its plasma frequencies missed the measured ones by 13% in the median and were mostly too high, most of all in the magnets Fe and FeSn, at 1.7 and 2.6 times the measured."}, "notes": ["BoltzTraP2 interpolated the bands from 455 irreducible k-points. The sums over the Fermi surface are at 300 K, without spin–orbit coupling. The plasma frequency is Drude's, unscreened. All electrons are taken to have one mean free path λ, which isn't calculated. Correlations that make electrons heavier are left out."], "values": {"plasma_frequency_eV": 2.81, "rms_fermi_velocity_1e5_m_per_s": 2.75, "resistivity_times_mean_free_path_1e-16_ohm_m2": 18.6, "lowest_plasma_frequency_eV": 2.31, "highest_plasma_frequency_eV": 3.02, "resistivity_times_mean_free_path_along_best_axis_1e-16_ohm_m2": 15.6, "resistivity_times_mean_free_path_along_worst_axis_1e-16_ohm_m2": 30.4}, "structure": {"cell": {"a": 3.092, "c": 12.139}, "sites": [["Zn", "1a", 0, 0, 0], ["Ti", "2g", 0, 0, 0.3603], ["Ti", "2h", "1/3", "2/3", 0.1786], ["N", "2i", "2/3", "1/3", 0.2653], ["S", "1d", "1/3", "2/3", 0.5]], "relaxed_in": "r²SCAN", "starting_structure": "a calculated one from the Open Quantum Materials Database"}, "ground_state": {"method": "r²SCAN", "program": "dft", "energy_above_hull_meV_per_atom": 58, "magnetic_order": "none"}, "notes_on_the_results": {"notes": ["The plasma frequency is 3.02 eV in the ab plane and 2.31 along c, with a root mean square of 2.81. On their own k-mesh, these sums have 0.50 states per eV and atom at the Fermi level.", "The resistivity times λ is 15.6 × 10⁻¹⁶ Ω m² in the ab plane and 30.4 along c, with a harmonic mean of 18.6."]}, "run_times": {"this_property": ["r²SCAN single point with band energies, 2 runs (8 atoms, 676 k-points): 16 s (bands at 81 k-points) and 24 s (bands at 192 k-points) on 4 vCPUs (AMD EPYC).", "r²SCAN single point with band energies, 3 runs (8 atoms, 676 k-points): from 11 s (bands at 320 k-points) to 12 s (bands at 455 k-points) on 16 vCPUs (AMD EPYC), summing to 35 s.", "BoltzTraP2, band interpolation and Boltzmann transport, 3 runs (8 atoms, 6 bands): from 5 s (81 irreducible k-points) to 5 s (455 irreducible k-points) on 4 vCPUs (AMD EPYC), summing to 15 s.", "Together these used 13 vCPU-minutes."]}}